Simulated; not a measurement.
{"formula": "CaLa2YSe4", "space_group": "P2/m", "property": "electric field gradients and quadrupole couplings", "method": {"name": "r²SCAN+rVV10", "program": "dft", "known_error": "In our tests on 74 crystals, 83 quadrupole couplings of various elements lay typically 10% from the measured ones, and within 25% four times in five, though small ones can be far off."}, "notes": ["The gradients are for atoms at rest. Vzz is the tensor's principal value of largest size. A coupling is the size of eQVzz/h, for the isotope's tabulated quadrupole moment Q (Stone, IAEA, INDC(NDS)-0833, 2021). A site's number counts its element's sites in the structure's order."], "caution": "Some of these results are doubtful; see the notes after them.", "values": {"sites": {"Ca": {"Vzz_1e21_V_per_m2": 0.17, "asymmetry": 0.22, "isotope": "43Ca", "quadrupole_coupling_size_MHz": 0.172, "highest_NQR_line_MHz": 0.037}, "La1": {"Vzz_1e21_V_per_m2": -1.53, "asymmetry": 0.08, "Vzz_axis": "at 51° to its shortest bond (to Se)", "isotope": "139La", "quadrupole_coupling_size_MHz": 7.61, "highest_NQR_line_MHz": 1.63}, "La2": {"Vzz_1e21_V_per_m2": -1.9, "asymmetry": 0.02, "Vzz_axis": "at 52° to its shortest bond (to Se)", "isotope": "139La", "quadrupole_coupling_size_MHz": 9.46, "highest_NQR_line_MHz": 2.03}, "Y": {"Vzz_1e21_V_per_m2": 0.42, "asymmetry": 0.94}, "Se1": {"Vzz_1e21_V_per_m2": -1.47, "asymmetry": 0.03}, "Se2": {"Vzz_1e21_V_per_m2": 1.51, "asymmetry": 0.1}}}, "structure": {"cell": {"a": 7.245, "b": 4.171, "c": 7.349, "beta": 109.07}, "sites": [["Ca", "1a", 0, 0, 0], ["La", "1f", 0, 0.5, 0.5], ["La", "1g", 0.5, 0, 0.5], ["Y", "1e", 0.5, 0.5, 0], ["Se", "2m", 0.2574, 0, 0.7684], ["Se", "2n", 0.2462, 0.5, 0.2329]], "relaxed_in": "r²SCAN+rVV10", "starting_structure": "a calculated one from the Alexandria database"}, "ground_state": {"method": "r²SCAN+rVV10", "program": "dft", "energy_above_hull_meV_per_atom": 27, "magnetic_order": "none"}, "notes_on_the_results": {"notes": ["At Ca, Y, Se1 and Se2, a coarser mesh of k-points may change the gradient by up to a quarter, or by 0.04 × 10²¹ V/m² where it is small.", "Where the asymmetry is near 1, Vzz's sign and axis say little."]}, "run_times": {"this_property": ["r²SCAN+rVV10 single point with electric field gradients, 2 runs (8 atoms): 21 s (960 k-points) and 38 s (1,936 k-points) on 16 vCPUs (AMD EPYC)."]}}